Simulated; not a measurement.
{"material": "amorphous Al₀.₅Ti₀.₅O₁.₅N₀.₁₇ on 4H-SiC", "family": "amorphous insulators on GaN and silicon carbide", "design": {"channel": "4H-SiC", "host": "Ti", "guest": "Al", "share": 0.5, "nitrogen": 0.1}, "what": "one periodic stack of amorphous Al₀.₅Ti₀.₅O₁.₅N₀.₁₇ and 4H-SiC(0001), with two interfaces", "formula": "Al20Ti20C120H24N8O70Si120", "method": "Quenched from the melt with the learned potential PET-MAD, and partly relaxed in r²SCAN with the channel's inner planes held. The barriers use this stack's line-up, HSE06 edges for the channel, and dielectric-dependent PBE0 edges for the vibrating glass. The channel is two mirrored halves, whose backs are capped with hydrogen and face each other across a gap.", "check_against_measurements": {"summary": "Barriers for holes were compared with 18 photoemission values from three groups, mostly of simple oxides on GaN. A change of insulator within one group's values was 0.63 eV off, against 1.03 eV for predicting no change, but among the metal oxides alone it was hardly better than predicting no change. Barriers for electrons failed the same check (1.6 eV off, no better than no change), and oxynitrides, the interface's own dipole and the other properties are unchecked.", "properties": {"barrier for holes": {"bar": "missed, with an error in a change of 0.63 eV, where 0.5 was allowed and predicting no change gives 1.03", "least_change_taken_as_resolved": "0.65 eV"}}, "failed": {"barrier for electrons": "an error in a change of 1.63 eV, against a bar of 0.50 and 1.60 for predicting no change"}}, "known_limit": "Against 12 measured cases on GaN and SiC, ten of this method's conduction edges were within about 0.8 eV, as often high as low. MgO's was about 3 eV too low, and that of an oxide of Al and Ti 1.5 eV too high. So a change in the barrier for electrons between insulators was no better than predicting none.", "caveats": ["By our own rule, a cell is partly crystallised if its cations' strongest Bragg peak is over half a perfect crystal's. Glassy ones have 0.15 to 0.4 of it, and some lie between.", "The hybrid's gaps of these glasses can miss those of real films by about 2 eV either way. Silica's is 9.9 eV against a measured 8.9 (Afanas'ev and Stesmans, 2000), and MgO's barriers on GaN are 2.3 eV for holes and 0.1 for electrons, against a measured 1.2 and 2.8 (Supardan and colleagues, 2019)."], "why_null": "On GaN, this method put the conduction edge about 3 eV too low for MgO, and 1.5 eV too high for an oxide of Al and Ti, so it gives no barrier for electrons for insulators like those.", "against_photoemission": "This very pair wasn't compared. In the check's Al₂O₃ on 4H-SiC, the insulator's conduction edge over the channel's valence edge is 0.82 eV below one group's measured value, and the barrier for holes is 0.71 eV above one group's measured value. In the check's Al₂Hf₂O₇ on 4H-SiC, the insulator's conduction edge over the channel's valence edge is 0.24 eV below one group's measured value, and the barrier for holes is 1.01 eV above one group's measured value. Nitrogen moves the valence edge, and this design may miss by another amount.", "quench_ps": 13.8, "partly_crystallised": false, "strongest_bragg_peak_of_the_cations": 0.26, "barriers_ev": {"electrons": null, "holes": 1.567}, "r2scan_gap_at_one_k_point_ev": 1.99, "largest_force_left_ev_angstrom": 0.05, "structure_from_learned_potential": {"lattice_angstrom": [[9.228, 5.328, 0.0], [-9.228, 5.328, 0.0], [0.0, 0.0, 44.934]], "sites_fractional": [["Si", 0.0046, 0.5027, 0.6103], ["Si", 0.1734, 0.8404, 0.6102], ["Si", 0.0058, 0.0036, 0.6113], ["Si", 0.1678, 0.333, 0.6104], ["Si", 0.3352, 0.6691, 0.61], ["Si", 0.3363, 0.168, 0.6082], ["Si", 0.506, 0.4998, 0.6093], ["Si", 0.6667, 0.8303, 0.6091], ["Si", 0.5055, 0.9997, 0.6092], ["Si", 0.6661, 0.3296, 0.6096], ["Si", 0.8405, 0.6747, 0.6105], ["Si", 0.8345, 0.1696, 0.611], ["C", 0.1693, 0.67, 0.596], ["C", 0.3389, 0.0029, 0.5952], ["C", 0.1691, 0.1683, 0.5957], ["C", 0.3364, 0.5011, 0.5971], ["C", 0.502, 0.8323, 0.5951], ["C", 0.5019, 0.3334, 0.5948], ["C", 0.671, 0.667, 0.5953], ["C", 0.836, 0.0009, 0.5975], ["C", 0.6698, 0.1667, 0.595], ["C", 0.8355, 0.5022, 0.5976], ["C", 0.0054, 0.838, 0.5959], ["C", 0.0026, 0.3351, 0.5961], ["Si", 0.167, 0.6673, 0.5541], ["Si", 0.3342, 0.0003, 0.5536], ["Si", 0.1666, 0.1667, 0.5539], ["Si", 0.3336, 0.5001, 0.5544], ["Si", 0.5002, 0.8331, 0.5536], ["Si", 0.5002, 0.3332, 0.5534], ["Si", 0.6675, 0.6667, 0.5537], ["Si", 0.8338, 0.0003, 0.5546], ["Si", 0.6672, 0.1666, 0.5537], ["Si", 0.8337, 0.5005, 0.5546], ["Si", 0.0009, 0.8342, 0.5541], ["Si", 0.0002, 0.3336, 0.5542], ["C", 0.1667, 0.5, 0.5399], ["C", 0.3333, 0.8333, 0.5399], ["C", 0.1667, 1.0, 0.5399], ["C", 0.3333, 0.3333, 0.5399], ["C", 0.5, 0.6667, 0.5399], ["C", 0.5, 0.1667, 0.5399], ["C", 0.6667, 0.5, 0.5399], ["C", 0.8333, 0.8333, 0.5399], ["C", 0.6667, 1.0, 0.5399], ["C", 0.8333, 0.3333, 0.5399], ["C", 0.0, 0.6667, 0.5399], ["C", 0.0, 0.1667, 0.5399], ["Si", 0.1667, 0.5, 0.4978], ["Si", 0.3333, 0.8333, 0.4978], ["Si", 0.1667, 1.0, 0.4978], ["Si", 0.3333, 0.3333, 0.4978], ["Si", 0.5, 0.6667, 0.4978], ["Si", 0.5, 0.1667, 0.4978], ["Si", 0.6667, 0.5, 0.4978], ["Si", 0.8333, 0.8333, 0.4978], ["Si", 0.6667, 1.0, 0.4978], ["Si", 0.8333, 0.3333, 0.4978], ["Si", 0.0, 0.6667, 0.4978], ["Si", 0.0, 0.1667, 0.4978], ["C", 0.1667, 0.6667, 0.4838], ["C", 0.3333, 0.0, 0.4838], ["C", 0.1667, 0.1667, 0.4838], ["C", 0.3333, 0.5, 0.4838], ["C", 0.5, 0.8333, 0.4838], ["C", 0.5, 0.3333, 0.4838], ["C", 0.6667, 0.6667, 0.4838], ["C", 0.8333, 0.0, 0.4838], ["C", 0.6667, 0.1667, 0.4838], ["C", 0.8333, 0.5, 0.4838], ["C", 0.0, 0.8333, 0.4838], ["C", 0.0, 0.3333, 0.4838], ["Si", 0.1667, 0.6667, 0.4418], ["Si", 0.3333, 0.0, 0.4418], ["Si", 0.1667, 0.1667, 0.4418], ["Si", 0.3333, 0.5, 0.4418], ["Si", 0.5, 0.8333, 0.4418], ["Si", 0.5, 0.3333, 0.4418], ["Si", 0.6667, 0.6667, 0.4418], ["Si", 0.8333, 0.0, 0.4418], ["Si", 0.6667, 0.1667, 0.4418], ["Si", 0.8333, 0.5, 0.4418], ["Si", 0.0, 0.8333, 0.4418], ["Si", 0.0, 0.3333, 0.4418], ["C", 1.0, 0.5, 0.4279], ["C", 0.1667, 0.8333, 0.4279], ["C", 0.0, 0.0, 0.4279], ["C", 0.1667, 0.3333, 0.4279], ["C", 0.3333, 0.6667, 0.4279], ["C", 0.3333, 0.1667, 0.4279], ["C", 0.5, 0.5, 0.4279], ["C", 0.6667, 0.8333, 0.4279], ["C", 0.5, 1.0, 0.4279], ["C", 0.6667, 0.3333, 0.4279], ["C", 0.8333, 0.6667, 0.4279], ["C", 0.8333, 0.1667, 0.4279], ["Si", 1.0, 0.5, 0.3857], ["Si", 0.1667, 0.8333, 0.3857], ["Si", 0.0, 0.0, 0.3857], ["Si", 0.1667, 0.3333, 0.3857], ["Si", 0.3333, 0.6667, 0.3857], ["Si", 0.3333, 0.1667, 0.3857], ["Si", 0.5, 0.5, 0.3857], ["Si", 0.6667, 0.8333, 0.3857], ["Si", 0.5, 1.0, 0.3857], ["Si", 0.6667, 0.3333, 0.3857], ["Si", 0.8333, 0.6667, 0.3857], ["Si", 0.8333, 0.1667, 0.3857], ["C", 0.1667, 0.6667, 0.3717], ["C", 0.3333, 0.0, 0.3717], ["C", 0.1667, 0.1667, 0.3717], ["C", 0.3333, 0.5, 0.3717], ["C", 0.5, 0.8333, 0.3717], ["C", 0.5, 0.3333, 0.3717], ["C", 0.6667, 0.6667, 0.3717], ["C", 0.8333, 0.0, 0.3717], ["C", 0.6667, 0.1667, 0.3717], ["C", 0.8333, 0.5, 0.3717], ["C", 0.0, 0.8333, 0.3717], ["C", 0.0, 0.3333, 0.3717], ["H", 0.1667, 0.6667, 0.3479], ["H", 0.3333, 0.0, 0.3479], ["H", 0.1667, 0.1667, 0.3479], ["H", 0.3333, 0.5, 0.3479], ["H", 0.5, 0.8333, 0.3479], ["H", 0.5, 0.3333, 0.3479], ["H", 0.6667, 0.6667, 0.3479], ["H", 0.8333, 0.0, 0.3479], ["H", 0.6667, 0.1667, 0.3479], ["H", 0.8333, 0.5, 0.3479], ["H", 0.0, 0.8333, 0.3479], ["H", 0.0, 0.3333, 0.3479], ["Si", 0.9962, 0.5006, 0.9997], ["Si", 0.1624, 0.8364, 0.0008], ["Si", 0.9959, 0.0005, 0.9992], ["Si", 0.16, 0.3314, 0.9996], ["Si", 0.3262, 0.6657, 0.0013], ["Si", 0.3321, 0.1704, 0.002], ["Si", 0.4965, 0.5067, 0.9987], ["Si", 0.6624, 0.8373, 0.0006], ["Si", 0.4911, 0.0, 0.9994], ["Si", 0.6666, 0.3399, 0.0006], ["Si", 0.8318, 0.666, 0.9991], ["Si", 0.8249, 0.1635, 0.9997], ["C", 0.1613, 0.6672, 0.0138], ["C", 0.3304, 0.0025, 0.0148], ["C", 0.1642, 0.1671, 0.0141], ["C", 0.3281, 0.5, 0.0139], ["C", 0.4937, 0.8349, 0.014], ["C", 0.4991, 0.3394, 0.0137], ["C", 0.6648, 0.6702, 0.0131], ["C", 0.8295, 0.0007, 0.0143], ["C", 0.6597, 0.167, 0.0127], ["C", 0.8325, 0.5005, 0.0146], ["C", 0.9958, 0.8345, 0.0137], ["C", 0.9934, 0.3328, 0.0135], ["Si", 0.1654, 0.6663, 0.0562], ["Si", 0.3331, 0.0004, 0.0565], ["Si", 0.166, 0.1666, 0.056], ["Si", 0.3326, 0.4997, 0.0559], ["Si", 0.499, 0.8338, 0.0562], ["Si", 0.5001, 0.335, 0.0561], ["Si", 0.6666, 0.6674, 0.0555], ["Si", 0.8329, 0.9999, 0.056], ["Si", 0.6655, 0.1666, 0.0557], ["Si", 0.8335, 0.5, 0.0562], ["Si", 0.9989, 0.8336, 0.0557], ["Si", 0.9987, 0.3332, 0.0557], ["C", 0.1667, 0.5, 0.0699], ["C", 0.3333, 0.8333, 0.0699], ["C", 0.1667, 1.0, 0.0699], ["C", 0.3333, 0.3333, 0.0699], ["C", 0.5, 0.6667, 0.0699], ["C", 0.5, 0.1667, 0.0699], ["C", 0.6667, 0.5, 0.0699], ["C", 0.8333, 0.8333, 0.0699], ["C", 0.6667, 1.0, 0.0699], ["C", 0.8333, 0.3333, 0.0699], ["C", 0.0, 0.6667, 0.0699], ["C", 0.0, 0.1667, 0.0699], ["Si", 0.1667, 0.5, 0.1121], ["Si", 0.3333, 0.8333, 0.1121], ["Si", 0.1667, 1.0, 0.1121], ["Si", 0.3333, 0.3333, 0.1121], ["Si", 0.5, 0.6667, 0.1121], ["Si", 0.5, 0.1667, 0.1121], ["Si", 0.6667, 0.5, 0.1121], ["Si", 0.8333, 0.8333, 0.1121], ["Si", 0.6667, 1.0, 0.1121], ["Si", 0.8333, 0.3333, 0.1121], ["Si", 0.0, 0.6667, 0.1121], ["Si", 0.0, 0.1667, 0.1121], ["C", 0.1667, 0.6667, 0.1261], ["C", 0.3333, 0.0, 0.1261], ["C", 0.1667, 0.1667, 0.1261], ["C", 0.3333, 0.5, 0.1261], ["C", 0.5, 0.8333, 0.1261], ["C", 0.5, 0.3333, 0.1261], ["C", 0.6667, 0.6667, 0.1261], ["C", 0.8333, 0.0, 0.1261], ["C", 0.6667, 0.1667, 0.1261], ["C", 0.8333, 0.5, 0.1261], ["C", 0.0, 0.8333, 0.1261], ["C", 0.0, 0.3333, 0.1261], ["Si", 0.1667, 0.6667, 0.1681], ["Si", 0.3333, 0.0, 0.1681], ["Si", 0.1667, 0.1667, 0.1681], ["Si", 0.3333, 0.5, 0.1681], ["Si", 0.5, 0.8333, 0.1681], ["Si", 0.5, 0.3333, 0.1681], ["Si", 0.6667, 0.6667, 0.1681], ["Si", 0.8333, 0.0, 0.1681], ["Si", 0.6667, 0.1667, 0.1681], ["Si", 0.8333, 0.5, 0.1681], ["Si", 0.0, 0.8333, 0.1681], ["Si", 0.0, 0.3333, 0.1681], ["C", 1.0, 0.5, 0.182], ["C", 0.1667, 0.8333, 0.182], ["C", 0.0, 0.0, 0.182], ["C", 0.1667, 0.3333, 0.182], ["C", 0.3333, 0.6667, 0.182], ["C", 0.3333, 0.1667, 0.182], ["C", 0.5, 0.5, 0.182], ["C", 0.6667, 0.8333, 0.182], ["C", 0.5, 1.0, 0.182], ["C", 0.6667, 0.3333, 0.182], ["C", 0.8333, 0.6667, 0.182], ["C", 0.8333, 0.1667, 0.182], ["Si", 1.0, 0.5, 0.2241], ["Si", 0.1667, 0.8333, 0.2241], ["Si", 0.0, 0.0, 0.2241], ["Si", 0.1667, 0.3333, 0.2241], ["Si", 0.3333, 0.6667, 0.2241], ["Si", 0.3333, 0.1667, 0.2241], ["Si", 0.5, 0.5, 0.2241], ["Si", 0.6667, 0.8333, 0.2241], ["Si", 0.5, 1.0, 0.2241], ["Si", 0.6667, 0.3333, 0.2241], ["Si", 0.8333, 0.6667, 0.2241], ["Si", 0.8333, 0.1667, 0.2241], ["C", 0.1667, 0.6667, 0.2382], ["C", 0.3333, 0.0, 0.2382], ["C", 0.1667, 0.1667, 0.2382], ["C", 0.3333, 0.5, 0.2382], ["C", 0.5, 0.8333, 0.2382], ["C", 0.5, 0.3333, 0.2382], ["C", 0.6667, 0.6667, 0.2382], ["C", 0.8333, 0.0, 0.2382], ["C", 0.6667, 0.1667, 0.2382], ["C", 0.8333, 0.5, 0.2382], ["C", 0.0, 0.8333, 0.2382], ["C", 0.0, 0.3333, 0.2382], ["H", 0.1667, 0.6667, 0.262], ["H", 0.3333, 0.0, 0.262], ["H", 0.1667, 0.1667, 0.262], ["H", 0.3333, 0.5, 0.262], ["H", 0.5, 0.8333, 0.262], ["H", 0.5, 0.3333, 0.262], ["H", 0.6667, 0.6667, 0.262], ["H", 0.8333, 0.0, 0.262], ["H", 0.6667, 0.1667, 0.262], ["H", 0.8333, 0.5, 0.262], ["H", 0.0, 0.8333, 0.262], ["H", 0.0, 0.3333, 0.262], ["O", 0.0253, 0.0124, 0.6479], ["N", 0.5072, 0.9922, 0.6472], ["O", 0.8163, 0.3591, 0.9105], ["Al", 0.9065, 0.7122, 0.7509], ["O", 0.8449, 0.605, 0.909], ["Ti", 0.2334, 0.4351, 0.8801], ["O", 0.642, 0.3071, 0.6453], ["O", 0.2038, 0.4921, 0.915], ["Al", 0.5862, 0.95, 0.9371], ["O", 0.0166, 0.3649, 0.7543], ["O", 0.2606, 0.2844, 0.8856], ["O", 0.6588, 0.2527, 0.7498], ["Al", 0.8346, 0.5039, 0.9416], ["O", 0.8158, 0.1446, 0.9632], ["Al", 0.3571, 0.0144, 0.665], ["O", 0.9992, 0.5107, 0.9614], ["Al", 0.872, 0.9167, 0.8577], ["O", 0.2002, 0.8418, 0.8055], ["Ti", 0.3922, 0.9101, 0.8088], ["O", 0.3871, 0.5853, 0.8611], ["Ti", 0.9811, 0.3221, 0.6756], ["O", 0.4835, 0.9169, 0.8452], ["O", 0.5871, 0.674, 0.8056], ["O", 0.3347, 0.6792, 0.6466], ["O", 0.6139, 0.476, 0.7437], ["O", 0.3216, 0.6589, 0.964], ["O", 0.8834, 0.6578, 0.7907], ["Al", 0.6352, 0.9959, 0.8704], ["O", 0.0587, 0.884, 0.751], ["O", 0.5262, 0.4909, 0.6454], ["O", 0.0465, 0.3695, 0.8629], ["O", 0.1502, 0.0289, 0.6949], ["O", 0.8382, 0.6459, 0.9641], ["O", 0.0083, 0.6793, 0.8535], ["Ti", 0.5022, 0.8046, 0.6723], ["Al", 0.7644, 0.7343, 0.7953], ["Al", 0.1684, 0.6003, 0.9386], ["O", 0.113, 0.1646, 0.7661], ["N", 0.4913, 0.5086, 0.9602], ["O", 0.9597, 0.1738, 0.9113], ["Al", 0.169, 0.1922, 0.674], ["O", 0.8114, 0.3084, 0.697], ["Ti", 0.4816, 0.1413, 0.7632], ["O", 0.4938, 0.1606, 0.6881], ["O", 0.4463, 0.119, 0.8047], ["O", 0.8914, 0.8466, 0.8228], ["Al", 0.4532, 0.6528, 0.7778], ["Ti", 0.1498, 0.6822, 0.6724], ["O", 0.3554, 0.175, 0.9646], ["Al", 0.9409, 0.2093, 0.8403], ["Ti", 0.6635, 0.139, 0.6735], ["Ti", 0.7092, 0.8534, 0.7241], ["O", 0.2493, 0.0578, 0.8506], ["N", 0.9014, 0.5517, 0.7362], ["Al", 0.2873, 0.2977, 0.7805], ["Al", 0.9833, 0.1619, 0.9483], ["O", 0.4752, 0.9965, 0.9611], ["N", 0.3672, 0.2325, 0.7516], ["Al", 0.4027, 0.2064, 0.834], ["Ti", 0.6731, 0.652, 0.674], ["O", 0.3867, 0.7268, 0.8048], ["Al", 0.007, 0.8581, 0.672], ["Ti", 0.947, 0.1777, 0.7652], ["O", 0.0393, 0.7275, 0.693], ["Ti", 0.5114, 0.7392, 0.8402], ["Ti", 0.0085, 0.7332, 0.8941], ["Ti", 0.0204, 0.7679, 0.8202], ["N", 0.5473, 0.6844, 0.6963], ["O", 0.1397, 0.7091, 0.9143], ["O", 0.6451, 0.8009, 0.6453], ["O", 0.1789, 0.8519, 0.9651], ["O", 0.4834, 0.9612, 0.7716], ["O", 0.3445, 0.3121, 0.8161], ["O", 0.3397, 0.1689, 0.6457], ["O", 0.6337, 0.8373, 0.9641], ["O", 0.5216, 0.773, 0.7471], ["Al", 0.5038, 0.3238, 0.6681], ["O", 0.7849, 0.1746, 0.863], ["O", 0.1351, 0.3147, 0.9641], ["O", 0.9937, 0.0146, 0.9634], ["O", 0.0402, 0.2185, 0.6956], ["O", 0.5034, 0.7863, 0.9172], ["O", 0.6324, 0.9669, 0.6973], ["O", 0.813, 0.0273, 0.7425], ["O", 0.9803, 0.8913, 0.8841], ["O", 0.3406, 0.8143, 0.6944], ["O", 0.519, 0.2983, 0.9142], ["O", 0.8302, 0.8122, 0.6966], ["Ti", 0.4407, 0.4125, 0.7294], ["O", 0.2389, 0.0211, 0.9113], ["Al", 0.3017, 0.003, 0.9452], ["Ti", 0.386, 0.8407, 0.7361], ["N", 0.6831, 0.8591, 0.8604], ["O", 0.5567, 0.2585, 0.8571], ["O", 0.6683, 0.3606, 0.9634], ["O", 0.0222, 0.5104, 0.6468], ["O", 0.3356, 0.9926, 0.736], ["Ti", 0.7319, 0.4057, 0.7222], ["Al", 0.4982, 0.349, 0.9492], ["Al", 0.9117, 0.2836, 0.893], ["O", 0.1149, 0.5119, 0.6979], ["O", 0.7701, 0.7634, 0.7562], ["O", 0.004, 0.0988, 0.8537], ["O", 0.2307, 0.6907, 0.7507], ["N", 0.1821, 0.8581, 0.6484], ["N", 0.8292, 0.1826, 0.6489], ["Al", 0.4872, 0.6683, 0.9454], ["O", 0.9002, 0.1823, 0.8031], ["O", 0.8521, 0.7074, 0.6467], ["Ti", 0.065, 0.5293, 0.7356], ["O", 0.651, 0.4728, 0.6901], ["Ti", 0.1912, 0.0473, 0.7355], ["Ti", 0.1639, 0.0843, 0.8815], ["Ti", 0.6235, 0.2508, 0.8926], ["O", 0.156, 0.3169, 0.6467], ["O", 0.3531, 0.3203, 0.6922], ["O", 0.3575, 0.4744, 0.7625], ["O", 0.596, 0.0598, 0.9047]]}, "structure_after_r2scan": {"lattice_angstrom": [[9.228, 5.328, 0.0], [-9.228, 5.328, 0.0], [0.0, 0.0, 44.934]], "sites_fractional": [["Si", 0.0043, 0.5, 0.6102], ["Si", 0.1723, 0.8362, 0.6102], ["Si", 0.0052, 0.0006, 0.6111], ["Si", 0.1665, 0.3305, 0.6103], ["Si", 0.3346, 0.6666, 0.6099], ["Si", 0.3353, 0.1664, 0.6078], ["Si", 0.5057, 0.4973, 0.6094], ["Si", 0.666, 0.8273, 0.6091], ["Si", 0.5037, 0.997, 0.6098], ["Si", 0.6658, 0.3279, 0.6099], ["Si", 0.8396, 0.6712, 0.6102], ["Si", 0.8333, 0.1667, 0.6108], ["C", 0.1687, 0.6672, 0.5959], ["C", 0.3377, 0.0007, 0.5955], ["C", 0.1682, 0.1662, 0.5957], ["C", 0.336, 0.4987, 0.5974], ["C", 0.5017, 0.8307, 0.5953], ["C", 0.5016, 0.3315, 0.5949], ["C", 0.6703, 0.6646, 0.5954], ["C", 0.8354, 0.9983, 0.5977], ["C", 0.6684, 0.1646, 0.5953], ["C", 0.8351, 0.4996, 0.5976], ["C", 0.0047, 0.8353, 0.5959], ["C", 0.0018, 0.3327, 0.5962], ["Si", 0.1668, 0.6669, 0.554], ["Si", 0.3341, 1.0, 0.5537], ["Si", 0.1665, 0.1663, 0.5538], ["Si", 0.3336, 0.4997, 0.5544], ["Si", 0.5002, 0.833, 0.5537], ["Si", 0.5002, 0.3329, 0.5534], ["Si", 0.6673, 0.6662, 0.5537], ["Si", 0.8337, 0.9997, 0.5546], ["Si", 0.6668, 0.1661, 0.5538], ["Si", 0.8336, 0.4999, 0.5546], ["Si", 0.0009, 0.8338, 0.5541], ["Si", 0.0001, 0.3332, 0.5542], ["C", 0.1667, 0.5, 0.5399], ["C", 0.3333, 0.8333, 0.5399], ["C", 0.1667, 1.0, 0.5399], ["C", 0.3333, 0.3333, 0.5399], ["C", 0.5, 0.6667, 0.5399], ["C", 0.5, 0.1667, 0.5399], ["C", 0.6667, 0.5, 0.5399], ["C", 0.8333, 0.8333, 0.5399], ["C", 0.6667, 1.0, 0.5399], ["C", 0.8333, 0.3333, 0.5399], ["C", 0.0, 0.6667, 0.5399], ["C", 0.0, 0.1667, 0.5399], ["Si", 0.1667, 0.5, 0.4978], ["Si", 0.3333, 0.8333, 0.4978], ["Si", 0.1667, 1.0, 0.4978], ["Si", 0.3333, 0.3333, 0.4978], ["Si", 0.5, 0.6667, 0.4978], ["Si", 0.5, 0.1667, 0.4978], ["Si", 0.6667, 0.5, 0.4978], ["Si", 0.8333, 0.8333, 0.4978], ["Si", 0.6667, 1.0, 0.4978], ["Si", 0.8333, 0.3333, 0.4978], ["Si", 0.0, 0.6667, 0.4978], ["Si", 0.0, 0.1667, 0.4978], ["C", 0.1667, 0.6667, 0.4838], ["C", 0.3333, 0.0, 0.4838], ["C", 0.1667, 0.1667, 0.4838], ["C", 0.3333, 0.5, 0.4838], ["C", 0.5, 0.8333, 0.4838], ["C", 0.5, 0.3333, 0.4838], ["C", 0.6667, 0.6667, 0.4838], ["C", 0.8333, 0.0, 0.4838], ["C", 0.6667, 0.1667, 0.4838], ["C", 0.8333, 0.5, 0.4838], ["C", 0.0, 0.8333, 0.4838], ["C", 0.0, 0.3333, 0.4838], ["Si", 0.1667, 0.6667, 0.4418], ["Si", 0.3333, 0.0, 0.4418], ["Si", 0.1667, 0.1667, 0.4418], ["Si", 0.3333, 0.5, 0.4418], ["Si", 0.5, 0.8333, 0.4418], ["Si", 0.5, 0.3333, 0.4418], ["Si", 0.6667, 0.6667, 0.4418], ["Si", 0.8333, 0.0, 0.4418], ["Si", 0.6667, 0.1667, 0.4418], ["Si", 0.8333, 0.5, 0.4418], ["Si", 0.0, 0.8333, 0.4418], ["Si", 0.0, 0.3333, 0.4418], ["C", 1.0, 0.5, 0.4279], ["C", 0.1667, 0.8333, 0.4279], ["C", 0.0, 0.0, 0.4279], ["C", 0.1667, 0.3333, 0.4279], ["C", 0.3333, 0.6667, 0.4279], ["C", 0.3333, 0.1667, 0.4279], ["C", 0.5, 0.5, 0.4279], ["C", 0.6667, 0.8333, 0.4279], ["C", 0.5, 1.0, 0.4279], ["C", 0.6667, 0.3333, 0.4279], ["C", 0.8333, 0.6667, 0.4279], ["C", 0.8333, 0.1667, 0.4279], ["Si", 1.0, 0.5, 0.3857], ["Si", 0.1667, 0.8333, 0.3857], ["Si", 0.0, 0.0, 0.3857], ["Si", 0.1667, 0.3333, 0.3857], ["Si", 0.3333, 0.6667, 0.3857], ["Si", 0.3333, 0.1667, 0.3857], ["Si", 0.5, 0.5, 0.3857], ["Si", 0.6667, 0.8333, 0.3857], ["Si", 0.5, 1.0, 0.3857], ["Si", 0.6667, 0.3333, 0.3857], ["Si", 0.8333, 0.6667, 0.3857], ["Si", 0.8333, 0.1667, 0.3857], ["C", 0.1667, 0.6667, 0.3717], ["C", 0.3333, 0.0, 0.3717], ["C", 0.1667, 0.1667, 0.3717], ["C", 0.3333, 0.5, 0.3717], ["C", 0.5, 0.8333, 0.3717], ["C", 0.5, 0.3333, 0.3717], ["C", 0.6667, 0.6667, 0.3717], ["C", 0.8333, 0.0, 0.3717], ["C", 0.6667, 0.1667, 0.3717], ["C", 0.8333, 0.5, 0.3717], ["C", 0.0, 0.8333, 0.3717], ["C", 0.0, 0.3333, 0.3717], ["H", 0.1667, 0.6667, 0.3479], ["H", 0.3333, 0.0, 0.3479], ["H", 0.1667, 0.1667, 0.3479], ["H", 0.3333, 0.5, 0.3479], ["H", 0.5, 0.8333, 0.3479], ["H", 0.5, 0.3333, 0.3479], ["H", 0.6667, 0.6667, 0.3479], ["H", 0.8333, 0.0, 0.3479], ["H", 0.6667, 0.1667, 0.3479], ["H", 0.8333, 0.5, 0.3479], ["H", 0.0, 0.8333, 0.3479], ["H", 0.0, 0.3333, 0.3479], ["Si", 0.9967, 0.4984, 0.0], ["Si", 0.1646, 0.8358, 0.0002], ["Si", 0.9974, 0.9988, 0.9999], ["Si", 0.1598, 0.33, 0.9996], ["Si", 0.3285, 0.6663, 0.0002], ["Si", 0.334, 0.1702, 0.0017], ["Si", 0.498, 0.5073, 0.9977], ["Si", 0.6634, 0.8346, 0.0013], ["Si", 0.4932, 0.9995, 0.0004], ["Si", 0.6674, 0.3392, 0.0005], ["Si", 0.8351, 0.6659, 0.999], ["Si", 0.8236, 0.1599, 1.0], ["C", 0.1631, 0.6663, 0.0133], ["C", 0.3315, 0.0021, 0.0148], ["C", 0.1659, 0.167, 0.014], ["C", 0.3287, 0.4999, 0.0131], ["C", 0.4947, 0.8336, 0.0142], ["C", 0.5001, 0.3394, 0.0134], ["C", 0.6667, 0.6686, 0.0131], ["C", 0.8303, 0.9992, 0.0146], ["C", 0.6614, 0.167, 0.013], ["C", 0.8333, 0.4996, 0.0147], ["C", 0.9981, 0.8337, 0.0138], ["C", 0.9928, 0.3301, 0.0135], ["Si", 0.1658, 0.6662, 0.0558], ["Si", 0.333, 0.0003, 0.0564], ["Si", 0.1666, 0.1666, 0.056], ["Si", 0.3326, 0.4997, 0.0555], ["Si", 0.4986, 0.8332, 0.0562], ["Si", 0.5002, 0.3353, 0.0558], ["Si", 0.6669, 0.6669, 0.0555], ["Si", 0.833, 0.9996, 0.0562], ["Si", 0.6659, 0.1668, 0.0559], ["Si", 0.8336, 0.4998, 0.0562], ["Si", 0.9994, 0.8334, 0.0557], ["Si", 0.9983, 0.3325, 0.0558], ["C", 0.1667, 0.5, 0.0699], ["C", 0.3333, 0.8333, 0.0699], ["C", 0.1667, 1.0, 0.0699], ["C", 0.3333, 0.3333, 0.0699], ["C", 0.5, 0.6667, 0.0699], ["C", 0.5, 0.1667, 0.0699], ["C", 0.6667, 0.5, 0.0699], ["C", 0.8333, 0.8333, 0.0699], ["C", 0.6667, 1.0, 0.0699], ["C", 0.8333, 0.3333, 0.0699], ["C", 0.0, 0.6667, 0.0699], ["C", 0.0, 0.1667, 0.0699], ["Si", 0.1667, 0.5, 0.1121], ["Si", 0.3333, 0.8333, 0.1121], ["Si", 0.1667, 1.0, 0.1121], ["Si", 0.3333, 0.3333, 0.1121], ["Si", 0.5, 0.6667, 0.1121], ["Si", 0.5, 0.1667, 0.1121], ["Si", 0.6667, 0.5, 0.1121], ["Si", 0.8333, 0.8333, 0.1121], ["Si", 0.6667, 1.0, 0.1121], ["Si", 0.8333, 0.3333, 0.1121], ["Si", 0.0, 0.6667, 0.1121], ["Si", 0.0, 0.1667, 0.1121], ["C", 0.1667, 0.6667, 0.1261], ["C", 0.3333, 0.0, 0.1261], ["C", 0.1667, 0.1667, 0.1261], ["C", 0.3333, 0.5, 0.1261], ["C", 0.5, 0.8333, 0.1261], ["C", 0.5, 0.3333, 0.1261], ["C", 0.6667, 0.6667, 0.1261], ["C", 0.8333, 0.0, 0.1261], ["C", 0.6667, 0.1667, 0.1261], ["C", 0.8333, 0.5, 0.1261], ["C", 0.0, 0.8333, 0.1261], ["C", 0.0, 0.3333, 0.1261], ["Si", 0.1667, 0.6667, 0.1681], ["Si", 0.3333, 0.0, 0.1681], ["Si", 0.1667, 0.1667, 0.1681], ["Si", 0.3333, 0.5, 0.1681], ["Si", 0.5, 0.8333, 0.1681], ["Si", 0.5, 0.3333, 0.1681], ["Si", 0.6667, 0.6667, 0.1681], ["Si", 0.8333, 0.0, 0.1681], ["Si", 0.6667, 0.1667, 0.1681], ["Si", 0.8333, 0.5, 0.1681], ["Si", 0.0, 0.8333, 0.1681], ["Si", 0.0, 0.3333, 0.1681], ["C", 1.0, 0.5, 0.182], ["C", 0.1667, 0.8333, 0.182], ["C", 0.0, 0.0, 0.182], ["C", 0.1667, 0.3333, 0.182], ["C", 0.3333, 0.6667, 0.182], ["C", 0.3333, 0.1667, 0.182], ["C", 0.5, 0.5, 0.182], ["C", 0.6667, 0.8333, 0.182], ["C", 0.5, 1.0, 0.182], ["C", 0.6667, 0.3333, 0.182], ["C", 0.8333, 0.6667, 0.182], ["C", 0.8333, 0.1667, 0.182], ["Si", 1.0, 0.5, 0.2241], ["Si", 0.1667, 0.8333, 0.2241], ["Si", 0.0, 0.0, 0.2241], ["Si", 0.1667, 0.3333, 0.2241], ["Si", 0.3333, 0.6667, 0.2241], ["Si", 0.3333, 0.1667, 0.2241], ["Si", 0.5, 0.5, 0.2241], ["Si", 0.6667, 0.8333, 0.2241], ["Si", 0.5, 1.0, 0.2241], ["Si", 0.6667, 0.3333, 0.2241], ["Si", 0.8333, 0.6667, 0.2241], ["Si", 0.8333, 0.1667, 0.2241], ["C", 0.1667, 0.6667, 0.2382], ["C", 0.3333, 0.0, 0.2382], ["C", 0.1667, 0.1667, 0.2382], ["C", 0.3333, 0.5, 0.2382], ["C", 0.5, 0.8333, 0.2382], ["C", 0.5, 0.3333, 0.2382], ["C", 0.6667, 0.6667, 0.2382], ["C", 0.8333, 0.0, 0.2382], ["C", 0.6667, 0.1667, 0.2382], ["C", 0.8333, 0.5, 0.2382], ["C", 0.0, 0.8333, 0.2382], ["C", 0.0, 0.3333, 0.2382], ["H", 0.1667, 0.6667, 0.262], ["H", 0.3333, 0.0, 0.262], ["H", 0.1667, 0.1667, 0.262], ["H", 0.3333, 0.5, 0.262], ["H", 0.5, 0.8333, 0.262], ["H", 0.5, 0.3333, 0.262], ["H", 0.6667, 0.6667, 0.262], ["H", 0.8333, 0.0, 0.262], ["H", 0.6667, 0.1667, 0.262], ["H", 0.8333, 0.5, 0.262], ["H", 0.0, 0.8333, 0.262], ["H", 0.0, 0.3333, 0.262], ["O", 0.0274, 0.0073, 0.6479], ["N", 0.4998, 0.9864, 0.6481], ["O", 0.8274, 0.3524, 0.9088], ["Al", 0.9191, 0.7043, 0.7476], ["O", 0.8124, 0.578, 0.9087], ["Ti", 0.2346, 0.4158, 0.88], ["O", 0.642, 0.3061, 0.6457], ["O", 0.2276, 0.4957, 0.9144], ["Al", 0.6226, 0.9788, 0.9409], ["O", 0.0202, 0.3471, 0.7556], ["O", 0.256, 0.2642, 0.8869], ["O", 0.6652, 0.2337, 0.7504], ["Al", 0.8375, 0.5021, 0.9422], ["O", 0.8053, 0.1295, 0.9628], ["Al", 0.3482, 0.0138, 0.6657], ["O", 0.998, 0.5004, 0.962], ["Al", 0.8786, 0.8864, 0.8571], ["O", 0.2044, 0.817, 0.8113], ["Ti", 0.3991, 0.89, 0.812], ["O", 0.392, 0.5576, 0.8606], ["Ti", 0.9826, 0.3105, 0.6752], ["O", 0.4863, 0.8857, 0.8487], ["O", 0.5961, 0.6544, 0.8044], ["O", 0.3328, 0.6766, 0.6465], ["O", 0.6268, 0.4628, 0.7468], ["O", 0.3277, 0.663, 0.9622], ["O", 0.8903, 0.6377, 0.7874], ["Al", 0.6262, 0.9496, 0.8782], ["O", 0.0731, 0.8747, 0.7499], ["O", 0.5269, 0.4868, 0.6457], ["O", 0.0444, 0.3411, 0.8629], ["O", 0.1683, 0.0207, 0.6929], ["O", 0.8488, 0.6476, 0.9642], ["O", 0.9729, 0.616, 0.851], ["Ti", 0.501, 0.8016, 0.6723], ["Al", 0.7717, 0.7132, 0.793], ["Al", 0.1644, 0.5805, 0.9384], ["O", 0.1263, 0.1516, 0.7642], ["N", 0.4962, 0.513, 0.9591], ["O", 0.9554, 0.1566, 0.9122], ["Al", 0.1712, 0.183, 0.6727], ["O", 0.8112, 0.2965, 0.697], ["Ti", 0.4891, 0.1217, 0.7642], ["O", 0.4925, 0.1573, 0.6882], ["O", 0.4576, 0.0999, 0.8061], ["O", 0.8953, 0.8156, 0.8221], ["Al", 0.4614, 0.6368, 0.7776], ["Ti", 0.1506, 0.6722, 0.6727], ["O", 0.361, 0.1763, 0.9644], ["Al", 0.9388, 0.1738, 0.8413], ["Ti", 0.6609, 0.1326, 0.6734], ["Ti", 0.7133, 0.8446, 0.7233], ["O", 0.2763, 0.0542, 0.8522], ["N", 0.9077, 0.5357, 0.7354], ["Al", 0.2994, 0.2839, 0.7793], ["Al", 0.9845, 0.1549, 0.9487], ["O", 0.4848, 0.999, 0.9623], ["N", 0.3814, 0.2184, 0.7507], ["Al", 0.4213, 0.1994, 0.8335], ["Ti", 0.671, 0.6468, 0.6736], ["O", 0.3963, 0.7092, 0.8053], ["Al", 0.01, 0.8481, 0.6705], ["Ti", 0.9569, 0.1595, 0.7653], ["O", 0.0388, 0.7191, 0.6932], ["Ti", 0.5216, 0.7145, 0.84], ["Ti", 0.978, 0.6794, 0.8905], ["Ti", 0.0133, 0.7261, 0.8192], ["N", 0.5499, 0.681, 0.6963], ["O", 0.1074, 0.6683, 0.9138], ["O", 0.6434, 0.796, 0.6455], ["O", 0.1873, 0.8528, 0.9647], ["O", 0.4796, 0.9374, 0.7733], ["O", 0.3567, 0.2976, 0.8149], ["O", 0.3366, 0.1677, 0.6456], ["O", 0.6369, 0.8358, 0.965], ["O", 0.5284, 0.7605, 0.7477], ["Al", 0.5028, 0.3194, 0.6682], ["O", 0.7823, 0.1305, 0.8643], ["O", 0.1299, 0.3125, 0.9641], ["O", 0.9945, 0.0108, 0.9642], ["O", 0.0384, 0.203, 0.6947], ["O", 0.5483, 0.8192, 0.9156], ["O", 0.6324, 0.9612, 0.6973], ["O", 0.8196, 0.0182, 0.7423], ["O", 0.9944, 0.8576, 0.8816], ["O", 0.3366, 0.7885, 0.6962], ["O", 0.5242, 0.2989, 0.9135], ["O", 0.8328, 0.8065, 0.6959], ["Ti", 0.4589, 0.4026, 0.7286], ["O", 0.2581, 0.018, 0.9117], ["Al", 0.3168, 0.0042, 0.946], ["Ti", 0.3876, 0.8211, 0.7374], ["N", 0.689, 0.8275, 0.8611], ["O", 0.5781, 0.2641, 0.8561], ["O", 0.6714, 0.3605, 0.9633], ["O", 0.0225, 0.505, 0.6469], ["O", 0.3467, 0.9785, 0.7357], ["Ti", 0.7333, 0.3899, 0.7233], ["Al", 0.5019, 0.3515, 0.948], ["Al", 0.9039, 0.2573, 0.8917], ["O", 0.1133, 0.4979, 0.6979], ["O", 0.7819, 0.754, 0.7545], ["O", 0.0097, 0.0691, 0.8546], ["O", 0.2317, 0.6706, 0.7523], ["N", 0.1796, 0.8489, 0.6486], ["N", 0.8253, 0.1761, 0.6488], ["Al", 0.4984, 0.6786, 0.9432], ["O", 0.9098, 0.1531, 0.8036], ["O", 0.8514, 0.7002, 0.6467], ["Ti", 0.0688, 0.5103, 0.7363], ["O", 0.635, 0.4609, 0.6935], ["Ti", 0.2059, 0.0388, 0.7341], ["Ti", 0.1749, 0.064, 0.8814], ["Ti", 0.6314, 0.2508, 0.8926], ["O", 0.1524, 0.3108, 0.6468], ["O", 0.3512, 0.3121, 0.6924], ["O", 0.369, 0.4606, 0.7614], ["O", 0.6086, 0.0682, 0.907]]}, "definitions": "The barrier for holes is the channel's valence edge less the insulator's, and that for electrons is the insulator's conduction edge less the channel's. By our own rule, the glass's valence edge passes over one filled level for every 20 anions, which in oxides usually puts it 0.2 to 0.7 eV under the highest, and with nitrogen can put it further. Its conduction edge passes over up to as many empty levels that are spread over fewer than ten atoms.", "run_times": ["r²SCAN and HSE06 on the channel's crystal (8 atoms): 8 s on 16 vCPUs (Intel Xeon).", "melt, quench and vibrations of the glass with PET-MAD, 6 runs (112 atoms): 2,227 to 2,305 s each on 4 vCPUs (AMD EPYC).", "r²SCAN relaxation of the glass in the DFT code, 6 runs (112 atoms): 220 to 938 s each on 16 vCPUs (AMD EPYC).", "levels of the glass in the DFT code, once with HSE06 and twice with dielectric-dependent PBE0, 6 runs (112 atoms): 280 to 652 s each on 16 vCPUs (AMD EPYC).", "melt and quench of the insulator on the channel with PET-MAD, 10 runs (286 atoms): 1,149 to 1,567 s each on 16 vCPUs (AMD EPYC).", "r²SCAN relaxation of the stack in the DFT code, 10 runs (382 atoms): 192 to 614 s each on 16 vCPUs (Intel Xeon)."]}